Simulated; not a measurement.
{"film": "amorphous In–Zn oxide (In:Zn = 2:1)", "defect": "one N in place of an O", "series": "N atoms in place of O in amorphous In–Zn oxide (In:Zn = 2:1), from site to site", "method": "Plane-wave PAW DFT in our DFT code, at the one k-point (¼, ¼, ¼) and at the film's own fixed lattice. r²SCAN found the structures, with the middle of a smooth cutoff at 330 eV in the searches and then at 540 eV. HSE06, DD-PBE0 and HISS are single points at those structures, at 510 eV. DD-PBE0 has 1/ε∞ = 0.246 of exact exchange, by the film's calculated ε∞, and HISS is a double range-separated hybrid. An even number of electrons was relaxed without spin, and then tested for a lower magnetic state in r²SCAN, but not in the hybrids. \"HSE06, relaxed\" is no single point, but has each structure converged again in HSE06. At each charge DFT relaxed starting structures about the site. Where a first round of those gave a form of the wanted sort, with an even number of electrons, a learned potential proposed more. The lowest form of that sort was taken, which needn't be the lowest in the cell. Where hops were searched, it then settled, step by step, into any lower minimum that it reaches with its charge kept, either over less than 0.2 eV or, if that minimum is no hop away, by a way no higher than its lowest hop. The film wasn't annealed about it. At −1 it's the ion N³⁻ at the chosen O's site, or within 2.5 Å of it. At 0 that N has one hole, and at +1 it's bonded to a neighbouring O, wherever the two then lie. A lone N with two holes, or one that is bonded to several O, wasn't searched. A single hole counts as trapped if two atoms have at least 0.45 of its spin in r²SCAN, by Hirshfeld's moments. r²SCAN tends to spread a hole, and to distort the film too little about it. It may find none where a hybrid would, and the hybrids' single points may bind one too weakly. That, or a missed form, would make the correlation energy U too low. A formation energy has the Fermi level at the same method's conduction edge, counts N from ½N₂ and O from ½O₂ at rest, and has Kumagai and Oba's correction for a charge's images. A level (q/q′) is the Fermi level at which those charges' lowest forms tie. Unless they say otherwise, levels are counted from the same method's conduction edge in the perfect cell, with its atoms at rest, so a positive one is in the band. The valence edge is that cell's highest filled level, and a level under it means that the holes would rather be in the band. Two charges' forms may lie at different places, and what is calculated from both then includes the energy of that move. The edges are from a 2×2×2 mesh through Γ. Electrons that spread over more than a quarter of the atoms are the band's, and give no value. Atoms' charges and spins, lengths and harmonic wavenumbers are r²SCAN's, the last with all but the defect's own atoms held. A free energy adds the ideal gases, those atoms' modes and an O₂'s spin states, less the chosen O's three modes for each O of the film that those atoms include or replace, and no other change in the film's vibrations or edges. To see whether the glass itself had relaxed, each of r²SCAN's forms was undone and relaxed, which can miss a gain. A form one hop away wasn't, and may include one. It's the end of a hop that was recorded, and others may end lower. In, Ga and Zn count as bonded to O, F or N within 2.65, 2.35 and 2.5 Å, and to Cl within 0.35 more. Two anions are bonded within 2.1 Å, or 2.3 with Cl. A metal's count of O leaves out an added O₂. Its bond to O is broken or made if it passes that length by 0.15 Å on both sides. Coordinates are in Å from the middle of the defect's anions, or from the O that has most of a lone hole, as are a form's distances to the chosen site and to other forms. The film's change leaves out any atom that is added or taken out, with its bonds.", "film's_making": "The film is modelled by 8 cubic, periodic and stoichiometric cells of 168 atoms, with no surface and no hydrogen of their own. A learned potential cooled each from a melt, at 30 K/ps from 1,900 to 700 K, at no pressure. Most compositions were cooled more slowly, but those like this one then tend to crystallise. r²SCAN relaxed the cells to zero pressure, though a cube keeps a shear stress of about 1 GPa, and aged them: it put a vacancy (neutral, and +2) or a proton at each O, or a hydride beside each metal atom, relaxed, undid that and relaxed again, and kept any form that was over 0.04 eV lower with no O–O or metal–metal bond. A wider search can still find lower ones. A sputtered or ALD film isn't made so, and its structure may differ.", "known_errors": "At 30 sites of ten such defects in three compositions, r²SCAN's search was repeated with up to twice the starts and other random shakes. Of their 55 forms, 51 kept their energy within 0.05 eV. The other four differed by 0.3 to 0.5 eV (20 to 35% of r²SCAN's mean gap), two each way, so a search can miss a lower form. In cells four times as large, relaxed again in r²SCAN at the lower cutoff and with no new search, 55 formation energies moved by 0.13 eV, and 39 levels by 0.12 (root mean squares; both about 9% of that gap). Those of charged added O, of two holes and of two trapped electrons moved by up to 0.5. At the same structures, 16 r²SCAN levels differed in VASP by 0.04 eV, and 47 formation energies by 0.08 (root mean squares; 3 and 6% of that gap). From each method's conduction edge, 27 two-electron levels of added O, and of N, F or Cl in an O's place, lay on average 0.60 eV higher in r²SCAN than in the RPA with G₀W₀'s edge, and 0.42 higher in HSE06 (20 and 14% of G₀W₀'s gap). DD-PBE0's and HISS's differed from the RPA's by 2 and 4% of it (root mean squares).", "lab_check": "No energy or level of this defect in an amorphous film was compared with a measurement, so those and their trends with composition are unchecked. In crystals, the enthalpies of making Zn₃N₂, GaN and InN from their metals' oxides and N₂, with O₂ given off, were compared with measured ones, at 298 K and with r²SCAN's harmonic modes. HSE06's were 8% too low (0.39 eV for each N; a root mean square), which misses our bar of 0.2 eV, DD-PBE0's 8%, r²SCAN's 6% and HISS's 3%. HSE06's changes between metals were off by 22% of the measured changes, within our bar of 50%. In crystalline ZnO, the (0/−1) level's depth under the conduction edge was compared with a measured optical threshold. HSE06's was 45% too shallow (0.95 eV), which misses our bar of 0.3 eV, r²SCAN's 72%, DD-PBE0's 30% and HISS's 27%, though a threshold can overstate a level's depth. There HSE06 puts most of the neutral form's hole on N, as is observed. The level's change between oxides is unchecked. HSE06's gap of amorphous InGaZnO₄ is 21% under measured ones, and DD-PBE0's and HISS's are 8 to 9% over.", "cell": {"atoms": "In48 Zn24 O96", "side_Å": 13.01, "film's_density_g/cm³": 6.48}, "site": "cell 7, site 147 (In3Zn), an O that was chosen at random, apart from its cell's others", "that_O_in_the_perfect_film": {"its_metals_(and_how_many_O_each_has)": "In at 2.11 Å (5 O), In at 2.14 Å (5 O), In at 2.16 Å (6 O), Zn at 2.39 Å (5 O)", "Bader_charge_e": -1.3, "electron's_potential_energy_over_the_mean_at_O_eV": 0.65, "atoms_within_3.5_Å_of_it_xyz": "O 0.00 0.00 0.00; In -1.68 0.86 0.93; In 0.75 -1.77 0.94; In 0.38 -0.54 -2.06; Zn 1.41 1.16 1.54; O 1.11 -2.30 -1.02; O -0.36 1.41 2.45; O -1.18 -1.93 1.80; O 2.59 1.39 0.13; O 1.53 -0.62 2.51; O -1.39 0.47 -2.66; O 1.18 1.44 -2.43; O -1.76 2.48 -0.36; O -3.14 -0.26 -0.06; In -0.72 2.45 -2.20"}, "cell's_gap_eV": {"r²SCAN": 0.91, "HSE06": 1.94, "DD-PBE0": 2.59, "HISS": 2.83, "HSE06, relaxed": 2.01}, "calculated_static_permittivity_in_the_correction": 14.2, "charges": [{"charge": "+1", "starting_structures": "42", "it_is": "N bonded to an O", "bonds": ["O–N at 1.501 Å"], "its_anions": [{"atom": "O", "its_metals_(and_how_many_O_each_has)": "Zn at 1.92 Å (4 O), In at 2.23 Å (5 O)", "Bader_charge_e": -0.89}, {"atom": "N", "its_metals_(and_how_many_O_each_has)": "In at 2.21 Å (5 O), In at 2.21 Å (4 O), In at 2.25 Å (5 O)", "Bader_charge_e": -0.88}], "from_the_chosen_site_Å": 1.36, "film's_change": {"furthest_move": "O by 1.27 Å", "move_over_0.5_Å": "2 O, 3 In and 2 Zn", "bonds_broken": "2 In–O and 2 Zn–O", "bonds_made": "4 In–O and 1 Zn–O"}, "atoms_within_3.5_Å_xyz": "O 0.53 0.53 0.10; N -0.53 -0.53 -0.10; Zn 0.67 0.41 2.01; In 0.01 -2.42 0.92; In -0.67 -1.31 -2.16; In -2.47 -0.04 0.92; O 0.04 0.78 -2.58; In 1.26 2.05 -1.36; O -1.32 0.61 2.55; O 0.82 -1.42 2.54; O -0.02 -3.13 -1.05; In -1.88 1.67 -2.16; O -2.88 1.65 -0.30; O -0.60 3.13 -1.17; O 2.84 -1.87 0.24", "its_own_atoms'_wavenumbers_cm⁻¹": [791, 597, 513, 466, 313, 175], "highest_filled_Kohn–Sham_level,_where_it's_over_the_valence_edge_and_lies_at_the_defect,_from_the_conduction_edge_eV": {"r²SCAN": -0.09, "HSE06": -0.97, "DD-PBE0": -1.62, "HISS": -1.78, "HSE06, relaxed": -0.97}, "formation_energy_eV": {"r²SCAN": 4.88, "HSE06": 5.03, "DD-PBE0": 5.33, "HISS": 5.72, "HSE06, relaxed": 5.07}, "of_which_the_images'_correction_in_r²SCAN_eV": 0.09, "to_add_for_a_free_energy_eV": {"against": "1 bar of N₂ and 0.2 bar of O₂"}}, {"charge": "0", "starting_structures": "8, of which 2 shared their charge with a band, or had no bond to hold it", "its_anions": [{"atom": "N", "its_metals_(and_how_many_O_each_has)": "In at 2.15 Å (4 O), In at 2.17 Å (4 O), In at 2.18 Å (5 O)", "Bader_charge_e": -1.14, "spin": 0.77}], "atoms_with_at_least_0.1_of_the_hole's_spin": [{"atom": "N", "its_metals_(and_how_many_O_each_has)": "In at 2.15 Å (4 O), In at 2.17 Å (4 O), In at 2.18 Å (5 O)", "Bader_charge_e": -1.14, "spin": 0.77, "is_the_defect's_own_atom": true}], "from_the_chosen_site_Å": 0.05, "film's_change": {"furthest_move": "Zn by 0.15 Å"}, "atoms_within_3.5_Å_xyz": "N 0.00 0.00 0.00; In -1.68 0.92 0.99; In 0.85 -1.74 0.98; In 0.39 -0.54 -2.08; Zn 1.47 1.22 1.72; O 1.13 -2.34 -1.00; O -1.13 -1.92 1.80; O 2.53 1.40 0.20; O -0.35 1.45 2.52; O -1.39 0.48 -2.66; O 1.18 1.47 -2.40; O 1.55 -0.59 2.61; O -1.82 2.52 -0.33; O -3.13 -0.24 -0.02; In -0.74 2.45 -2.15", "formation_energy_eV": {"r²SCAN": 4.8, "HSE06": 4.85, "DD-PBE0": 4.85, "HISS": 4.95, "HSE06, relaxed": 4.84}}, {"charge": "−1", "starting_structures": "25", "it_is": "a nitride ion", "its_anions": [{"atom": "N", "its_metals_(and_how_many_O_each_has)": "Zn at 2.02 Å (3 O), In at 2.11 Å (4 O), In at 2.12 Å (5 O), In at 2.14 Å (4 O)", "Bader_charge_e": -1.55}], "from_the_chosen_site_Å": 0.11, "film's_change": {"furthest_move": "Zn by 0.43 Å", "bonds_broken": "1 Zn–O", "bonds_made": "1 In–O"}, "atoms_within_3.5_Å_xyz": "N 0.00 0.00 0.00; Zn 1.27 0.99 1.22; In -1.66 0.96 0.88; In 0.41 -0.46 -2.03; In 0.67 -1.81 0.91; O 1.20 -2.33 -1.07; O -0.31 1.51 2.42; O 1.54 -0.62 2.49; O -1.18 -2.05 1.89; O -1.34 0.57 -2.73; O 1.25 1.55 -2.44; O 2.66 1.70 0.24; O -3.17 -0.17 -0.08; O -1.79 2.59 -0.43; In -0.67 2.52 -2.21", "its_own_atoms'_wavenumbers_cm⁻¹": [660, 558, 411], "highest_filled_Kohn–Sham_level,_where_it's_over_the_valence_edge_and_lies_at_the_defect,_from_the_conduction_edge_eV": {"r²SCAN": 0.04, "HSE06": -0.78, "DD-PBE0": -1.42, "HISS": -1.5, "HSE06, relaxed": -0.9}, "formation_energy_eV": {"r²SCAN": 5.17, "HSE06": 4.98, "DD-PBE0": 4.7, "HISS": 4.81, "HSE06, relaxed": 4.93}, "of_which_the_images'_correction_in_r²SCAN_eV": 0.11, "to_add_for_a_free_energy_eV": {"against": "1 bar of N₂ and 0.2 bar of O₂", "100 °C": -0.04}}], "between_the_charges'_forms_in_r²SCAN_Å": {"+1 and 0": 1.4, "+1 and −1": 1.5, "0 and −1": 0.1}, "levels_from_the_conduction_edge_eV": {"(+1/−1)": {"r²SCAN": 0.15, "HSE06": -0.03, "DD-PBE0": -0.31, "HISS": -0.45, "HSE06, relaxed": -0.07}, "(+1/0)": {"r²SCAN": -0.08, "HSE06": -0.19, "DD-PBE0": -0.48, "HISS": -0.77, "HSE06, relaxed": -0.23}, "(0/−1)": {"r²SCAN": 0.38, "HSE06": 0.13, "DD-PBE0": -0.15, "HISS": -0.14, "HSE06, relaxed": 0.09}}, "those_levels_over_the_valence_edge_eV": {"(+1/−1)": {"r²SCAN": 1.05, "HSE06": 1.91, "DD-PBE0": 2.28, "HISS": 2.38, "HSE06, relaxed": 1.94}, "(+1/0)": {"r²SCAN": 0.82, "HSE06": 1.76, "DD-PBE0": 2.11, "HISS": 2.06, "HSE06, relaxed": 1.79}, "(0/−1)": {"r²SCAN": 1.29, "HSE06": 2.07, "DD-PBE0": 2.44, "HISS": 2.69, "HSE06, relaxed": 2.1}}, "correlation_energy_U,_the_second_electron's_level_less_the_first's_eV": {"r²SCAN": 0.46, "HSE06": 0.32, "DD-PBE0": 0.33, "HISS": 0.63, "HSE06, relaxed": 0.31}, "stablest_of_these_charges_at_the_conduction_edge,_before_any_hop": {"r²SCAN": "0", "HSE06": "0", "DD-PBE0": "−1", "HISS": "−1", "HSE06, relaxed": "0"}, "those_methods_agree_on_it": false, "formation_energy_of_this_site's_bare_vacancy,_before_any_settling_elsewhere,_by_charge_eV": {"+2": {"r²SCAN": 1.33, "HSE06": 1.46, "DD-PBE0": 2.04, "HISS": 2.4, "HSE06, relaxed": 1.56}, "0": {"r²SCAN": 3.55, "HSE06": 3.42, "DD-PBE0": 3.44, "HISS": 3.98, "HSE06, relaxed": 3.4}}, "energy_of_filling_it_from_½N₂,_with_electrons_at_the_conduction_edge_eV": {"from charge 0 to −1": {"r²SCAN": 1.62, "HSE06": 1.55, "DD-PBE0": 1.27, "HISS": 0.83, "HSE06, relaxed": 1.53}, "from charge +2 to −1": {"r²SCAN": 3.85, "HSE06": 3.52, "DD-PBE0": 2.66, "HISS": 2.41, "HSE06, relaxed": 3.37}}, "notes": ["At charge +1, in r²SCAN, the highest filled level lies over the conduction edge or within 0.3 eV of it, so in a larger cell the band may take its electrons.", "At charge −1, in r²SCAN, the highest filled level lies over the conduction edge or within 0.3 eV of it, so in a larger cell the band may take its electrons."], "note_on_the_runs": "A run of rough relaxations has up to four, with the time of all and the steps of the longest.", "run_times": ["rough r²SCAN relaxations of a search, in our DFT code, 37 runs (168 atoms): 61 to 1,388 s each on 4 vCPUs (AMD EPYC, Intel Xeon).", "relaxations with a learned potential, and not DFT, 2 runs (168 atoms): 7 s each on one shared H100.", "r²SCAN relaxation and single point, in our DFT code, 4 runs (168 atoms): 189 to 905 s each on 8 vCPUs (AMD EPYC, Intel Xeon).", "single points in HSE06, DD-PBE0, HISS, with the search for lower states, in our DFT code, 3 runs (168 atoms): 52 to 102 s each on one H100.", "HSE06 relaxation and single point, in our DFT code, 3 runs (168 atoms): 23 to 46 s each on one H100.", "r²SCAN force constants by finite differences, in our DFT code, 3 runs (168 atoms): 159 to 774 s each on 8 vCPUs (AMD EPYC, Intel Xeon).", "the molecule N₂ in each method, with its modes, in our DFT code (2 atoms): 221 s on 8 vCPUs (AMD EPYC 9755).", "the molecule O₂ in each method, in our DFT code (2 atoms): 246 s on 8 vCPUs (AMD EPYC).", "single points in HSE06, DD-PBE0, HISS, with the search for lower states, in our DFT code (168 atoms): 51 s on one H200.", "HSE06 relaxation and single point, in our DFT code (168 atoms): 23 s on one H200.", "single points in r²SCAN, HSE06, DD-PBE0, HISS, with the search for lower states, in our DFT code (168 atoms): 124 s on one H200.", "single points in HSE06, with the search for lower states, in our DFT code (168 atoms): 36 s on one H200."]}